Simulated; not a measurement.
{"series": "on α-cristobalite SiO₂(101) with 4.9 single silanols per nm²: first MCl₃ binds at O–H and loses Cl as HCl; and in this step H₂O replaces the grafted group's Cl with OH, releasing HCl", "what_changes": "the central atom M", "about": "These values are gathered from the members' own records, and the series may have further members that aren't given here. A pair of members is compared in the methods that have both. The methods disagree on it if two put it in opposite orders, each by more than any stated margin, and it's otherwise too close to tell if one is within that margin. Signs are counted likewise. A percentage is null where the mean size is within the margin. Agreement between methods doesn't show that they're right.", "quantities": [{"quantity": "the barrier from the lowest earlier minimum on the surface to the saddle, in eV", "methods_and_checks": [{"for": ["As", "P"], "about": "Plane-wave PAW DFT on slabs in VASP 6.6.1, with no zero-point terms. A learned potential proposed the structures, r²SCAN+rVV10 converged them, and any other method is a single point on those. This sort of step missed our check against measurements. Against 4 measured apparent activation energies, of silanes with silica's OH and of water with Al–CH₃, with zero-point terms added, r²SCAN+rVV10 was off by 0.27 eV on average (31% of their mean size), and too low in 2. On the same structures the error was 0.26 eV (30%) in HSE06-D3(BJ), 0.28 eV (33%) in rev-vdW-DF2, 0.48 eV (56%) in RPBE. Of 5 differences over 0.3 eV between those cases, r²SCAN+rVV10 had the right sign in 3, and was off by 0.45 eV (55%) on average. One reference was measured in supercritical CO₂, and one is our slope through two measured rates. No barrier of a metal precursor, or on a nitride, was checked. As a rough test of energies, one molecule's ligand exchanges in r²SCAN+rVV10 released this share of a whole cycle's measured heat, which includes the film's condensation: 72% for Al₂O₃. These checks, and any counts of repeated searches, are from calculations in our DFT code, another code. On our DFT code's structures for 81 cases, VASP's barriers and energies differed from that code's by a mean 0.016 eV in r²SCAN+rVV10 (1.4% of their mean size), by 0.009 eV or less in HSE06-D3(BJ) and RPBE (under 1%), and by 0.031 eV in rev-vdW-DF2 (3%). In the 38 quickest of 64 cases that were repeated whole, r²SCAN+rVV10's values differed by a median 0.013 eV (1%). But three of those searches ended with another path or site, and had values up to fourfold, or 1.5 eV, apart. RPBE has no dispersion term, so can put a state that dispersion binds, as it does a large adsorbed molecule, far too high. The methods' agreement is therefore also counted without it. A value “on a cluster” is a hybrid's on the slab, corrected to the named method on a cluster that is cut from it, and so isn't independent of that hybrid's."}, {"for": ["Ga", "In"], "about": "Plane-wave PAW DFT on slabs in VASP 6.6.1, with no zero-point terms. A learned potential proposed the structures, r²SCAN+rVV10 converged them, and any other method is a single point on those. This sort of step missed our check against measurements. Against 4 measured apparent activation energies, of silanes with silica's OH and of water with Al–CH₃, with zero-point terms added, r²SCAN+rVV10 was off by 0.27 eV on average (31% of their mean size), and too low in 2. On the same structures the error was 0.26 eV (30%) in HSE06-D3(BJ), 0.28 eV (33%) in rev-vdW-DF2, 0.48 eV (56%) in RPBE. Of 5 differences over 0.3 eV between those cases, r²SCAN+rVV10 had the right sign in 3, and was off by 0.45 eV (55%) on average. One reference was measured in supercritical CO₂, and one is our slope through two measured rates. No barrier of a metal precursor, or on a nitride, was checked. As a rough test of energies, one molecule's ligand exchanges in r²SCAN+rVV10 released this share of a whole cycle's measured heat, which includes the film's condensation: 72% for Al₂O₃. These checks, and any counts of repeated searches, are from calculations in our DFT code, another code. On our DFT code's structures for 81 cases, VASP's barriers and energies differed from that code's by a mean 0.016 eV in r²SCAN+rVV10 (1.4% of their mean size), by 0.009 eV or less in HSE06-D3(BJ) and RPBE (under 1%), and by 0.031 eV in rev-vdW-DF2 (3%). In the 38 quickest of 64 cases that were repeated whole, r²SCAN+rVV10's values differed by a median 0.013 eV (1%). But three of those searches ended with another path or site, and had values up to fourfold, or 1.5 eV, apart. RPBE has no dispersion term, so can put a state that dispersion binds, as it does a large adsorbed molecule, far too high. The methods' agreement is therefore also counted without it."}], "members": [{"member": "As", "note": "Its own record lists a doubt.", "r²SCAN+rVV10": 0.95, "CCSD(T) on a cluster": 1.15, "HSE06-D3(BJ)": 1.01, "rev-vdW-DF2": 0.97, "RPBE": 1.06, "ωB97M-V on a cluster": 1.03}, {"member": "Ga", "note": "Its own record lists a doubt.", "r²SCAN+rVV10": 1.34, "HSE06-D3(BJ)": 1.42, "rev-vdW-DF2": 1.33, "RPBE": 1.35}, {"member": "In", "r²SCAN+rVV10": 1.34, "HSE06-D3(BJ)": 1.43, "rev-vdW-DF2": 1.27, "RPBE": 1.37}, {"member": "P", "r²SCAN+rVV10": 1.22, "CCSD(T) on a cluster": 1.54, "HSE06-D3(BJ)": 1.36, "rev-vdW-DF2": 1.14, "RPBE": 1.28, "ωB97M-V on a cluster": 1.39}], "agreement": {"margin": 0.03, "all methods but CCSD(T) on a cluster and RPBE and ωB97M-V on a cluster": {"on_each_member's_sign": {"agree": 4, "disagree": 0}, "on_each_pair's_order": {"agree": 5, "disagree": 0, "too_close_to_tell": 1}}, "all methods": {"on_each_member's_sign": {"agree": 4, "disagree": 0}, "on_each_pair's_order": {"agree": 5, "disagree": 0, "too_close_to_tell": 1}}, "HSE06-D3(BJ) against r²SCAN+rVV10": {"on_each_member's_sign": {"agree": 4, "disagree": 0}, "on_each_pair's_order": {"agree": 5, "disagree": 0, "too_close_to_tell": 1}, "mean_difference": 0.0925, "mean_absolute_difference_as_percent_of_the_mean_size": 7.6, "mean_absolute_difference_in_changes_between_members_as_percent_of_their_mean_size": 19.4}, "rev-vdW-DF2 against r²SCAN+rVV10": {"on_each_member's_sign": {"agree": 4, "disagree": 0}, "on_each_pair's_order": {"agree": 5, "disagree": 0, "too_close_to_tell": 1}, "mean_difference": -0.035, "mean_absolute_difference_as_percent_of_the_mean_size": 3.7, "mean_absolute_difference_in_changes_between_members_as_percent_of_their_mean_size": 27.9}, "RPBE against r²SCAN+rVV10": {"on_each_member's_sign": {"agree": 4, "disagree": 0}, "on_each_pair's_order": {"agree": 5, "disagree": 0, "too_close_to_tell": 1}, "mean_difference": 0.0525, "mean_absolute_difference_as_percent_of_the_mean_size": 4.3, "mean_absolute_difference_in_changes_between_members_as_percent_of_their_mean_size": 25.6}, "CCSD(T) on a cluster against r²SCAN+rVV10": {"on_each_member's_sign": {"agree": 2, "disagree": 0}, "on_each_pair's_order": {"agree": 1, "disagree": 0}, "mean_difference": 0.26, "mean_absolute_difference_as_percent_of_the_mean_size": 24.0, "mean_absolute_difference_in_changes_between_members_as_percent_of_their_mean_size": 44.4}, "ωB97M-V on a cluster against r²SCAN+rVV10": {"on_each_member's_sign": {"agree": 2, "disagree": 0}, "on_each_pair's_order": {"agree": 1, "disagree": 0}, "mean_difference": 0.125, "mean_absolute_difference_as_percent_of_the_mean_size": 11.5, "mean_absolute_difference_in_changes_between_members_as_percent_of_their_mean_size": 33.3}}}, {"quantity": "the largest rise on the whole way from the reactants to the products, any desorption included, in eV", "methods_and_checks": [{"for": ["As", "P"], "about": "Plane-wave PAW DFT on slabs in VASP 6.6.1, with no zero-point terms. A learned potential proposed the structures, r²SCAN+rVV10 converged them, and any other method is a single point on those. This sort of step missed our check against measurements. Against 4 measured apparent activation energies, of silanes with silica's OH and of water with Al–CH₃, with zero-point terms added, r²SCAN+rVV10 was off by 0.27 eV on average (31% of their mean size), and too low in 2. On the same structures the error was 0.26 eV (30%) in HSE06-D3(BJ), 0.28 eV (33%) in rev-vdW-DF2, 0.48 eV (56%) in RPBE. Of 5 differences over 0.3 eV between those cases, r²SCAN+rVV10 had the right sign in 3, and was off by 0.45 eV (55%) on average. One reference was measured in supercritical CO₂, and one is our slope through two measured rates. No barrier of a metal precursor, or on a nitride, was checked. As a rough test of energies, one molecule's ligand exchanges in r²SCAN+rVV10 released this share of a whole cycle's measured heat, which includes the film's condensation: 72% for Al₂O₃. These checks, and any counts of repeated searches, are from calculations in our DFT code, another code. On our DFT code's structures for 81 cases, VASP's barriers and energies differed from that code's by a mean 0.016 eV in r²SCAN+rVV10 (1.4% of their mean size), by 0.009 eV or less in HSE06-D3(BJ) and RPBE (under 1%), and by 0.031 eV in rev-vdW-DF2 (3%). In the 38 quickest of 64 cases that were repeated whole, r²SCAN+rVV10's values differed by a median 0.013 eV (1%). But three of those searches ended with another path or site, and had values up to fourfold, or 1.5 eV, apart. RPBE has no dispersion term, so can put a state that dispersion binds, as it does a large adsorbed molecule, far too high. The methods' agreement is therefore also counted without it. A value “on a cluster” is a hybrid's on the slab, corrected to the named method on a cluster that is cut from it, and so isn't independent of that hybrid's."}, {"for": ["Ga", "In"], "about": "Plane-wave PAW DFT on slabs in VASP 6.6.1, with no zero-point terms. A learned potential proposed the structures, r²SCAN+rVV10 converged them, and any other method is a single point on those. This sort of step missed our check against measurements. Against 4 measured apparent activation energies, of silanes with silica's OH and of water with Al–CH₃, with zero-point terms added, r²SCAN+rVV10 was off by 0.27 eV on average (31% of their mean size), and too low in 2. On the same structures the error was 0.26 eV (30%) in HSE06-D3(BJ), 0.28 eV (33%) in rev-vdW-DF2, 0.48 eV (56%) in RPBE. Of 5 differences over 0.3 eV between those cases, r²SCAN+rVV10 had the right sign in 3, and was off by 0.45 eV (55%) on average. One reference was measured in supercritical CO₂, and one is our slope through two measured rates. No barrier of a metal precursor, or on a nitride, was checked. As a rough test of energies, one molecule's ligand exchanges in r²SCAN+rVV10 released this share of a whole cycle's measured heat, which includes the film's condensation: 72% for Al₂O₃. These checks, and any counts of repeated searches, are from calculations in our DFT code, another code. On our DFT code's structures for 81 cases, VASP's barriers and energies differed from that code's by a mean 0.016 eV in r²SCAN+rVV10 (1.4% of their mean size), by 0.009 eV or less in HSE06-D3(BJ) and RPBE (under 1%), and by 0.031 eV in rev-vdW-DF2 (3%). In the 38 quickest of 64 cases that were repeated whole, r²SCAN+rVV10's values differed by a median 0.013 eV (1%). But three of those searches ended with another path or site, and had values up to fourfold, or 1.5 eV, apart. RPBE has no dispersion term, so can put a state that dispersion binds, as it does a large adsorbed molecule, far too high. The methods' agreement is therefore also counted without it."}], "members": [{"member": "As", "note": "Its own record lists a doubt.", "r²SCAN+rVV10": 1.06, "CCSD(T) on a cluster": 1.15, "HSE06-D3(BJ)": 1.08, "rev-vdW-DF2": 1.03, "RPBE": 1.06, "ωB97M-V on a cluster": 1.03}, {"member": "Ga", "note": "Its own record lists a doubt.", "r²SCAN+rVV10": 1.44, "HSE06-D3(BJ)": 1.43, "rev-vdW-DF2": 1.33, "RPBE": 1.35}, {"member": "In", "r²SCAN+rVV10": 1.75, "HSE06-D3(BJ)": 1.78, "rev-vdW-DF2": 1.63, "RPBE": 1.37}, {"member": "P", "r²SCAN+rVV10": 1.22, "CCSD(T) on a cluster": 1.54, "HSE06-D3(BJ)": 1.36, "rev-vdW-DF2": 1.14, "RPBE": 1.28, "ωB97M-V on a cluster": 1.39}], "agreement": {"margin": 0.03, "all methods but CCSD(T) on a cluster and RPBE and ωB97M-V on a cluster": {"on_each_member's_sign": {"agree": 4, "disagree": 0}, "on_each_pair's_order": {"agree": 6, "disagree": 0}}, "all methods": {"on_each_member's_sign": {"agree": 4, "disagree": 0}, "on_each_pair's_order": {"agree": 5, "disagree": 0, "too_close_to_tell": 1}}, "HSE06-D3(BJ) against r²SCAN+rVV10": {"on_each_member's_sign": {"agree": 4, "disagree": 0}, "on_each_pair's_order": {"agree": 6, "disagree": 0}, "mean_difference": 0.045, "mean_absolute_difference_as_percent_of_the_mean_size": 3.7, "mean_absolute_difference_in_changes_between_members_as_percent_of_their_mean_size": 20.1}, "rev-vdW-DF2 against r²SCAN+rVV10": {"on_each_member's_sign": {"agree": 4, "disagree": 0}, "on_each_pair's_order": {"agree": 6, "disagree": 0}, "mean_difference": -0.085, "mean_absolute_difference_as_percent_of_the_mean_size": 6.2, "mean_absolute_difference_in_changes_between_members_as_percent_of_their_mean_size": 13.1}, "RPBE against r²SCAN+rVV10": {"on_each_member's_sign": {"agree": 4, "disagree": 0}, "on_each_pair's_order": {"agree": 5, "disagree": 0, "too_close_to_tell": 1}, "mean_difference": -0.102, "mean_absolute_difference_as_percent_of_the_mean_size": 9.7, "mean_absolute_difference_in_changes_between_members_as_percent_of_their_mean_size": 61.6}, "CCSD(T) on a cluster against r²SCAN+rVV10": {"on_each_member's_sign": {"agree": 2, "disagree": 0}, "on_each_pair's_order": {"agree": 1, "disagree": 0}, "mean_difference": 0.205, "mean_absolute_difference_as_percent_of_the_mean_size": 18.0, "mean_absolute_difference_in_changes_between_members_as_percent_of_their_mean_size": 143.8}, "ωB97M-V on a cluster against r²SCAN+rVV10": {"on_each_member's_sign": {"agree": 2, "disagree": 0}, "on_each_pair's_order": {"agree": 1, "disagree": 0}, "mean_difference": 0.07, "mean_absolute_difference_as_percent_of_the_mean_size": 8.8, "mean_absolute_difference_in_changes_between_members_as_percent_of_their_mean_size": 125.0}}}, {"quantity": "the saddle's energy from the gas, in eV", "methods_and_checks": [{"for": ["As", "P"], "about": "Plane-wave PAW DFT on slabs in VASP 6.6.1, with no zero-point terms. A learned potential proposed the structures, r²SCAN+rVV10 converged them, and any other method is a single point on those. This sort of step missed our check against measurements. Against 4 measured apparent activation energies, of silanes with silica's OH and of water with Al–CH₃, with zero-point terms added, r²SCAN+rVV10 was off by 0.27 eV on average (31% of their mean size), and too low in 2. On the same structures the error was 0.26 eV (30%) in HSE06-D3(BJ), 0.28 eV (33%) in rev-vdW-DF2, 0.48 eV (56%) in RPBE. Of 5 differences over 0.3 eV between those cases, r²SCAN+rVV10 had the right sign in 3, and was off by 0.45 eV (55%) on average. One reference was measured in supercritical CO₂, and one is our slope through two measured rates. No barrier of a metal precursor, or on a nitride, was checked. As a rough test of energies, one molecule's ligand exchanges in r²SCAN+rVV10 released this share of a whole cycle's measured heat, which includes the film's condensation: 72% for Al₂O₃. These checks, and any counts of repeated searches, are from calculations in our DFT code, another code. On our DFT code's structures for 81 cases, VASP's barriers and energies differed from that code's by a mean 0.016 eV in r²SCAN+rVV10 (1.4% of their mean size), by 0.009 eV or less in HSE06-D3(BJ) and RPBE (under 1%), and by 0.031 eV in rev-vdW-DF2 (3%). In the 38 quickest of 64 cases that were repeated whole, r²SCAN+rVV10's values differed by a median 0.013 eV (1%). But three of those searches ended with another path or site, and had values up to fourfold, or 1.5 eV, apart. RPBE has no dispersion term, so can put a state that dispersion binds, as it does a large adsorbed molecule, far too high. The methods' agreement is therefore also counted without it. A value “on a cluster” is a hybrid's on the slab, corrected to the named method on a cluster that is cut from it, and so isn't independent of that hybrid's."}, {"for": ["Ga", "In"], "about": "Plane-wave PAW DFT on slabs in VASP 6.6.1, with no zero-point terms. A learned potential proposed the structures, r²SCAN+rVV10 converged them, and any other method is a single point on those. This sort of step missed our check against measurements. Against 4 measured apparent activation energies, of silanes with silica's OH and of water with Al–CH₃, with zero-point terms added, r²SCAN+rVV10 was off by 0.27 eV on average (31% of their mean size), and too low in 2. On the same structures the error was 0.26 eV (30%) in HSE06-D3(BJ), 0.28 eV (33%) in rev-vdW-DF2, 0.48 eV (56%) in RPBE. Of 5 differences over 0.3 eV between those cases, r²SCAN+rVV10 had the right sign in 3, and was off by 0.45 eV (55%) on average. One reference was measured in supercritical CO₂, and one is our slope through two measured rates. No barrier of a metal precursor, or on a nitride, was checked. As a rough test of energies, one molecule's ligand exchanges in r²SCAN+rVV10 released this share of a whole cycle's measured heat, which includes the film's condensation: 72% for Al₂O₃. These checks, and any counts of repeated searches, are from calculations in our DFT code, another code. On our DFT code's structures for 81 cases, VASP's barriers and energies differed from that code's by a mean 0.016 eV in r²SCAN+rVV10 (1.4% of their mean size), by 0.009 eV or less in HSE06-D3(BJ) and RPBE (under 1%), and by 0.031 eV in rev-vdW-DF2 (3%). In the 38 quickest of 64 cases that were repeated whole, r²SCAN+rVV10's values differed by a median 0.013 eV (1%). But three of those searches ended with another path or site, and had values up to fourfold, or 1.5 eV, apart. RPBE has no dispersion term, so can put a state that dispersion binds, as it does a large adsorbed molecule, far too high. The methods' agreement is therefore also counted without it."}], "members": [{"member": "As", "note": "Its own record lists a doubt.", "r²SCAN+rVV10": 0.16, "CCSD(T) on a cluster": 0.39, "HSE06-D3(BJ)": 0.24, "rev-vdW-DF2": 0.22, "RPBE": 0.65, "ωB97M-V on a cluster": 0.26}, {"member": "Ga", "note": "Its own record lists a doubt.", "r²SCAN+rVV10": 0.37, "HSE06-D3(BJ)": 0.5, "rev-vdW-DF2": 0.43, "RPBE": 0.86}, {"member": "In", "r²SCAN+rVV10": 0.38, "HSE06-D3(BJ)": 0.52, "rev-vdW-DF2": 0.39, "RPBE": 0.89}, {"member": "P", "r²SCAN+rVV10": 0.48, "CCSD(T) on a cluster": 0.82, "HSE06-D3(BJ)": 0.64, "rev-vdW-DF2": 0.42, "RPBE": 0.88, "ωB97M-V on a cluster": 0.68}], "agreement": {"margin": 0.03, "all methods but CCSD(T) on a cluster and RPBE and ωB97M-V on a cluster": {"on_each_member's_sign": {"agree": 4, "disagree": 0}, "on_each_pair's_order": {"agree": 3, "disagree": 0, "too_close_to_tell": 3}}, "all methods": {"on_each_member's_sign": {"agree": 4, "disagree": 0}, "on_each_pair's_order": {"agree": 3, "disagree": 0, "too_close_to_tell": 3}}, "HSE06-D3(BJ) against r²SCAN+rVV10": {"on_each_member's_sign": {"agree": 4, "disagree": 0}, "on_each_pair's_order": {"agree": 5, "disagree": 0, "too_close_to_tell": 1}, "mean_difference": 0.128, "mean_absolute_difference_as_percent_of_the_mean_size": 36.7, "mean_absolute_difference_in_changes_between_members_as_percent_of_their_mean_size": 25.8}, "rev-vdW-DF2 against r²SCAN+rVV10": {"on_each_member's_sign": {"agree": 4, "disagree": 0}, "on_each_pair's_order": {"agree": 3, "disagree": 0, "too_close_to_tell": 3}, "mean_difference": 0.0175, "mean_absolute_difference_as_percent_of_the_mean_size": 13.7, "mean_absolute_difference_in_changes_between_members_as_percent_of_their_mean_size": 42.3}, "RPBE against r²SCAN+rVV10": {"on_each_member's_sign": {"agree": 4, "disagree": 0}, "on_each_pair's_order": {"agree": 3, "disagree": 0, "too_close_to_tell": 3}, "mean_difference": 0.473, "mean_absolute_difference_as_percent_of_the_mean_size": 136.0, "mean_absolute_difference_in_changes_between_members_as_percent_of_their_mean_size": 34.0}, "CCSD(T) on a cluster against r²SCAN+rVV10": {"on_each_member's_sign": {"agree": 2, "disagree": 0}, "on_each_pair's_order": {"agree": 1, "disagree": 0}, "mean_difference": 0.285, "mean_absolute_difference_as_percent_of_the_mean_size": 89.1, "mean_absolute_difference_in_changes_between_members_as_percent_of_their_mean_size": 34.4}, "ωB97M-V on a cluster against r²SCAN+rVV10": {"on_each_member's_sign": {"agree": 2, "disagree": 0}, "on_each_pair's_order": {"agree": 1, "disagree": 0}, "mean_difference": 0.15, "mean_absolute_difference_as_percent_of_the_mean_size": 46.9, "mean_absolute_difference_in_changes_between_members_as_percent_of_their_mean_size": 31.3}}}, {"quantity": "the adsorption energy, in eV", "methods_and_checks": [{"for": ["As", "P"], "about": "Plane-wave PAW DFT on slabs in VASP 6.6.1, with no zero-point terms. A learned potential proposed the structures, r²SCAN+rVV10 converged them, and any other method is a single point on those. This sort of step missed our check against measurements. Against 4 measured apparent activation energies, of silanes with silica's OH and of water with Al–CH₃, with zero-point terms added, r²SCAN+rVV10 was off by 0.27 eV on average (31% of their mean size), and too low in 2. On the same structures the error was 0.26 eV (30%) in HSE06-D3(BJ), 0.28 eV (33%) in rev-vdW-DF2, 0.48 eV (56%) in RPBE. Of 5 differences over 0.3 eV between those cases, r²SCAN+rVV10 had the right sign in 3, and was off by 0.45 eV (55%) on average. One reference was measured in supercritical CO₂, and one is our slope through two measured rates. No barrier of a metal precursor, or on a nitride, was checked. As a rough test of energies, one molecule's ligand exchanges in r²SCAN+rVV10 released this share of a whole cycle's measured heat, which includes the film's condensation: 72% for Al₂O₃. These checks, and any counts of repeated searches, are from calculations in our DFT code, another code. On our DFT code's structures for 81 cases, VASP's barriers and energies differed from that code's by a mean 0.016 eV in r²SCAN+rVV10 (1.4% of their mean size), by 0.009 eV or less in HSE06-D3(BJ) and RPBE (under 1%), and by 0.031 eV in rev-vdW-DF2 (3%). In the 38 quickest of 64 cases that were repeated whole, r²SCAN+rVV10's values differed by a median 0.013 eV (1%). But three of those searches ended with another path or site, and had values up to fourfold, or 1.5 eV, apart. RPBE has no dispersion term, so can put a state that dispersion binds, as it does a large adsorbed molecule, far too high. The methods' agreement is therefore also counted without it. A value “on a cluster” is a hybrid's on the slab, corrected to the named method on a cluster that is cut from it, and so isn't independent of that hybrid's."}, {"for": ["Ga", "In"], "about": "Plane-wave PAW DFT on slabs in VASP 6.6.1, with no zero-point terms. A learned potential proposed the structures, r²SCAN+rVV10 converged them, and any other method is a single point on those. This sort of step missed our check against measurements. Against 4 measured apparent activation energies, of silanes with silica's OH and of water with Al–CH₃, with zero-point terms added, r²SCAN+rVV10 was off by 0.27 eV on average (31% of their mean size), and too low in 2. On the same structures the error was 0.26 eV (30%) in HSE06-D3(BJ), 0.28 eV (33%) in rev-vdW-DF2, 0.48 eV (56%) in RPBE. Of 5 differences over 0.3 eV between those cases, r²SCAN+rVV10 had the right sign in 3, and was off by 0.45 eV (55%) on average. One reference was measured in supercritical CO₂, and one is our slope through two measured rates. No barrier of a metal precursor, or on a nitride, was checked. As a rough test of energies, one molecule's ligand exchanges in r²SCAN+rVV10 released this share of a whole cycle's measured heat, which includes the film's condensation: 72% for Al₂O₃. These checks, and any counts of repeated searches, are from calculations in our DFT code, another code. On our DFT code's structures for 81 cases, VASP's barriers and energies differed from that code's by a mean 0.016 eV in r²SCAN+rVV10 (1.4% of their mean size), by 0.009 eV or less in HSE06-D3(BJ) and RPBE (under 1%), and by 0.031 eV in rev-vdW-DF2 (3%). In the 38 quickest of 64 cases that were repeated whole, r²SCAN+rVV10's values differed by a median 0.013 eV (1%). But three of those searches ended with another path or site, and had values up to fourfold, or 1.5 eV, apart. RPBE has no dispersion term, so can put a state that dispersion binds, as it does a large adsorbed molecule, far too high. The methods' agreement is therefore also counted without it."}], "members": [{"member": "As", "note": "Its own record lists a doubt.", "r²SCAN+rVV10": -0.79, "CCSD(T) on a cluster": -0.76, "HSE06-D3(BJ)": -0.77, "rev-vdW-DF2": -0.74, "RPBE": -0.41, "ωB97M-V on a cluster": -0.77}, {"member": "Ga", "note": "Its own record lists a doubt.", "r²SCAN+rVV10": -0.97, "HSE06-D3(BJ)": -0.92, "rev-vdW-DF2": -0.9, "RPBE": -0.49}, {"member": "In", "r²SCAN+rVV10": -0.96, "HSE06-D3(BJ)": -0.91, "rev-vdW-DF2": -0.88, "RPBE": -0.48}, {"member": "P", "r²SCAN+rVV10": -0.74, "CCSD(T) on a cluster": -0.72, "HSE06-D3(BJ)": -0.71, "rev-vdW-DF2": -0.71, "RPBE": -0.4, "ωB97M-V on a cluster": -0.71}], "agreement": {"margin": 0.03, "all methods but CCSD(T) on a cluster and RPBE and ωB97M-V on a cluster": {"on_each_member's_sign": {"agree": 4, "disagree": 0}, "on_each_pair's_order": {"agree": 4, "disagree": 0, "too_close_to_tell": 2}}, "all methods": {"on_each_member's_sign": {"agree": 4, "disagree": 0}, "on_each_pair's_order": {"agree": 4, "disagree": 0, "too_close_to_tell": 2}}, "HSE06-D3(BJ) against r²SCAN+rVV10": {"on_each_member's_sign": {"agree": 4, "disagree": 0}, "on_each_pair's_order": {"agree": 5, "disagree": 0, "too_close_to_tell": 1}, "mean_difference": 0.0375, "mean_absolute_difference_as_percent_of_the_mean_size": 4.3, "mean_absolute_difference_in_changes_between_members_as_percent_of_their_mean_size": 12.8}, "rev-vdW-DF2 against r²SCAN+rVV10": {"on_each_member's_sign": {"agree": 4, "disagree": 0}, "on_each_pair's_order": {"agree": 4, "disagree": 0, "too_close_to_tell": 2}, "mean_difference": 0.0575, "mean_absolute_difference_as_percent_of_the_mean_size": 6.6, "mean_absolute_difference_in_changes_between_members_as_percent_of_their_mean_size": 19.8}, "RPBE against r²SCAN+rVV10": {"on_each_member's_sign": {"agree": 4, "disagree": 0}, "on_each_pair's_order": {"agree": 4, "disagree": 0, "too_close_to_tell": 2}, "mean_difference": 0.42, "mean_absolute_difference_as_percent_of_the_mean_size": 48.6, "mean_absolute_difference_in_changes_between_members_as_percent_of_their_mean_size": 60.5}, "CCSD(T) on a cluster against r²SCAN+rVV10": {"on_each_member's_sign": {"agree": 2, "disagree": 0}, "on_each_pair's_order": {"agree": 1, "disagree": 0}, "mean_difference": 0.025, "mean_absolute_difference_as_percent_of_the_mean_size": 3.3, "mean_absolute_difference_in_changes_between_members_as_percent_of_their_mean_size": 20.0}, "ωB97M-V on a cluster against r²SCAN+rVV10": {"on_each_member's_sign": {"agree": 2, "disagree": 0}, "on_each_pair's_order": {"agree": 1, "disagree": 0}, "mean_difference": 0.025, "mean_absolute_difference_as_percent_of_the_mean_size": 3.3, "mean_absolute_difference_in_changes_between_members_as_percent_of_their_mean_size": 20.0}}}, {"quantity": "the reaction energy, in eV", "methods_and_checks": [{"for": ["As", "P"], "about": "Plane-wave PAW DFT on slabs in VASP 6.6.1, with no zero-point terms. A learned potential proposed the structures, r²SCAN+rVV10 converged them, and any other method is a single point on those. This sort of step missed our check against measurements. Against 4 measured apparent activation energies, of silanes with silica's OH and of water with Al–CH₃, with zero-point terms added, r²SCAN+rVV10 was off by 0.27 eV on average (31% of their mean size), and too low in 2. On the same structures the error was 0.26 eV (30%) in HSE06-D3(BJ), 0.28 eV (33%) in rev-vdW-DF2, 0.48 eV (56%) in RPBE. Of 5 differences over 0.3 eV between those cases, r²SCAN+rVV10 had the right sign in 3, and was off by 0.45 eV (55%) on average. One reference was measured in supercritical CO₂, and one is our slope through two measured rates. No barrier of a metal precursor, or on a nitride, was checked. As a rough test of energies, one molecule's ligand exchanges in r²SCAN+rVV10 released this share of a whole cycle's measured heat, which includes the film's condensation: 72% for Al₂O₃. These checks, and any counts of repeated searches, are from calculations in our DFT code, another code. On our DFT code's structures for 81 cases, VASP's barriers and energies differed from that code's by a mean 0.016 eV in r²SCAN+rVV10 (1.4% of their mean size), by 0.009 eV or less in HSE06-D3(BJ) and RPBE (under 1%), and by 0.031 eV in rev-vdW-DF2 (3%). In the 38 quickest of 64 cases that were repeated whole, r²SCAN+rVV10's values differed by a median 0.013 eV (1%). But three of those searches ended with another path or site, and had values up to fourfold, or 1.5 eV, apart. RPBE has no dispersion term, so can put a state that dispersion binds, as it does a large adsorbed molecule, far too high. The methods' agreement is therefore also counted without it. A value “on a cluster” is a hybrid's on the slab, corrected to the named method on a cluster that is cut from it, and so isn't independent of that hybrid's."}, {"for": ["Ga", "In"], "about": "Plane-wave PAW DFT on slabs in VASP 6.6.1, with no zero-point terms. A learned potential proposed the structures, r²SCAN+rVV10 converged them, and any other method is a single point on those. This sort of step missed our check against measurements. Against 4 measured apparent activation energies, of silanes with silica's OH and of water with Al–CH₃, with zero-point terms added, r²SCAN+rVV10 was off by 0.27 eV on average (31% of their mean size), and too low in 2. On the same structures the error was 0.26 eV (30%) in HSE06-D3(BJ), 0.28 eV (33%) in rev-vdW-DF2, 0.48 eV (56%) in RPBE. Of 5 differences over 0.3 eV between those cases, r²SCAN+rVV10 had the right sign in 3, and was off by 0.45 eV (55%) on average. One reference was measured in supercritical CO₂, and one is our slope through two measured rates. No barrier of a metal precursor, or on a nitride, was checked. As a rough test of energies, one molecule's ligand exchanges in r²SCAN+rVV10 released this share of a whole cycle's measured heat, which includes the film's condensation: 72% for Al₂O₃. These checks, and any counts of repeated searches, are from calculations in our DFT code, another code. On our DFT code's structures for 81 cases, VASP's barriers and energies differed from that code's by a mean 0.016 eV in r²SCAN+rVV10 (1.4% of their mean size), by 0.009 eV or less in HSE06-D3(BJ) and RPBE (under 1%), and by 0.031 eV in rev-vdW-DF2 (3%). In the 38 quickest of 64 cases that were repeated whole, r²SCAN+rVV10's values differed by a median 0.013 eV (1%). But three of those searches ended with another path or site, and had values up to fourfold, or 1.5 eV, apart. RPBE has no dispersion term, so can put a state that dispersion binds, as it does a large adsorbed molecule, far too high. The methods' agreement is therefore also counted without it."}], "members": [{"member": "As", "note": "Its own record lists a doubt.", "r²SCAN+rVV10": 0.01, "HSE06-D3(BJ)": 0.04, "rev-vdW-DF2": 0.07, "RPBE": 0.11}, {"member": "Ga", "note": "Its own record lists a doubt.", "r²SCAN+rVV10": 0.47, "HSE06-D3(BJ)": 0.52, "rev-vdW-DF2": 0.44, "RPBE": 0.4}, {"member": "In", "r²SCAN+rVV10": 0.73, "HSE06-D3(BJ)": 0.8, "rev-vdW-DF2": 0.69, "RPBE": 0.67}, {"member": "P", "r²SCAN+rVV10": -0.43, "HSE06-D3(BJ)": -0.38, "rev-vdW-DF2": -0.35, "RPBE": -0.29}], "agreement": {"margin": 0.03, "all methods but RPBE": {"on_each_member's_sign": {"agree": 3, "disagree": 0, "too_close_to_tell": 1}, "on_each_pair's_order": {"agree": 6, "disagree": 0}}, "all methods": {"on_each_member's_sign": {"agree": 3, "disagree": 0, "too_close_to_tell": 1}, "on_each_pair's_order": {"agree": 6, "disagree": 0}}, "HSE06-D3(BJ) against r²SCAN+rVV10": {"on_each_member's_sign": {"agree": 3, "disagree": 0, "too_close_to_tell": 1}, "on_each_pair's_order": {"agree": 6, "disagree": 0}, "mean_difference": 0.05, "mean_absolute_difference_as_percent_of_the_mean_size": 12.2, "mean_absolute_difference_in_changes_between_members_as_percent_of_their_mean_size": 3.0}, "rev-vdW-DF2 against r²SCAN+rVV10": {"on_each_member's_sign": {"agree": 3, "disagree": 0, "too_close_to_tell": 1}, "on_each_pair's_order": {"agree": 6, "disagree": 0}, "mean_difference": 0.0175, "mean_absolute_difference_as_percent_of_the_mean_size": 12.8, "mean_absolute_difference_in_changes_between_members_as_percent_of_their_mean_size": 11.4}, "RPBE against r²SCAN+rVV10": {"on_each_member's_sign": {"agree": 3, "disagree": 0, "too_close_to_tell": 1}, "on_each_pair's_order": {"agree": 6, "disagree": 0}, "mean_difference": 0.0275, "mean_absolute_difference_as_percent_of_the_mean_size": 22.6, "mean_absolute_difference_in_changes_between_members_as_percent_of_their_mean_size": 20.1}}}]}